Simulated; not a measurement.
{"formula": "SrCaCuO3", "space_group": "C2/m", "property": "band gap and magnetic moments under pressure", "method": {"name": "r²SCAN, from cells of slightly less and more volume with the shape and atoms relaxed, at 0 K", "program": "dft", "known_error": "In our tests of r²SCAN on nine mostly stiff crystals without moments, the gap's dE/d ln V was on average 1.0 eV from the measured one and its dE/dP 7 meV per GPa, though a soft crystal's error per GPa can be many times that, and those tests say nothing of a magnet's slopes."}, "notes": ["The remaining notes are on the crystal's structure and ground state.", "r²SCAN can choose the wrong magnetic order, or give one to a crystal that really has none."], "caution": "Some of these results are doubtful; see the notes after them.", "values": {"gap_slope_with_pressure_meV_per_GPa": 0.5, "gap_slope_with_log_volume_eV": -0.05, "least_direct_gap_slope_with_log_volume_eV": -0.14, "log_moment_slope_with_log_volume": 0.15, "hydrostatic_bulk_modulus_GPa": 113}, "structure": {"cell": {"a": 12.828, "b": 3.841, "c": 6.774, "beta": 105.24}, "sites": [["Sr", "4i", 0.1471, 0, 0.0754], ["Ca", "4i", 0.1492, 0, 0.5721], ["Cu", "4i", 0.4987, 0, 0.7318], ["O", "4i", 0.0008, 0, 0.2675], ["O", "4i", 0.3404, 0, 0.6593], ["O", "4i", 0.3445, 0, 0.184]], "relaxed_in": "r²SCAN", "starting_structure": "a calculated one from the Alexandria database"}, "ground_state": {"method": "r²SCAN", "program": "dft", "energy_above_hull_meV_per_atom": 8, "band_gap_eV": 1.14, "magnetic_order": "antiferromagnetic"}, "notes_on_the_results": {"notes": ["With 2% less and more volume (steps of 0.02 in ln V), and the shape and atoms relaxed, in the same magnetic order, the pressure changes by +2.35 and −2.16 GPa, which is a bulk modulus of 113 GPa. Each 1% of volume changes a by 0.26%, b by 0.27% and c by 0.48%, and the angles too.", "The r²SCAN gap changes by +1 meV when squeezed and by −1 meV when stretched, so dE/d ln V is −0.05 eV and dE/dP is 0.5 meV per GPa.", "The least direct gap changes by +2 meV when squeezed and by −3 meV when stretched, so its dE/d ln V is −0.14 eV and its dE/dP is 1.2 meV per GPa.", "The integral of the spin density's size, which is 0.13 μB per atom, changes by −0.32% when squeezed and by +0.28% when stretched, so d ln m/d ln V is 0.15.", "A slope of under 1 eV in the volume is within the method's error, so even its sign is unsure.", "The remaining notes are on the crystal's structure and ground state.", "Without a U, the gap in r²SCAN of a compound with moments on an open d shell can be several times too narrow."]}, "run_times": {"this_property": ["r²SCAN relaxation in a fixed cell, 9 runs (24 atoms, 140 k-points, spin-polarised): from 39 s (1 step) to 1.9 min (4 steps) on 16 vCPUs (AMD EPYC), summing to 13 min.", "r²SCAN single point with band energies, 3 runs (24 atoms, 140 k-points, bands at 85 k-points, spin-polarised): 55 to 56 s each on 16 vCPUs (AMD EPYC), summing to 2.8 min.", "Together these used 4.2 vCPU-hours."]}}